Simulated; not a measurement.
{"formula": "ScTa2S6", "space_group": "C2/m", "property": "Bader charges", "method": {"name": "r²SCAN+rVV10, with Bader's analysis of the density", "program": "our DFT code", "known_error": "In our tests on over 100 crystals, our DFT code's and VASP's mean charges of an element differed by 0.01 e in the median, and by about 0.3 e at most, in perchlorates, where our DFT code's match a calculation with all the electrons."}, "notes": ["A Bader charge is not an oxidation state: in a salt it's usually smaller, and in an alloy it also counts how the atoms share the space.", "Our own script averages the atoms' charges, and gives any maximum of the density on a bond between two like atoms of a non-metal or metalloid to those atoms.", "Electrons between the atoms, as in an electride, count as an atom's unless the density has a maximum there.", "The values leave out spin–orbit coupling."], "values": {"mean_charges_e": {"Sc": 1.81, "Ta": 2.11, "S": -1.0}, "mean_basin_volumes_Å3": {"Sc": 9.7, "Ta": 12.1, "S": 25.4}}, "structure": {"cell": {"a": 13.3, "b": 3.458, "c": 8.423, "beta": 106.17}, "sites": [["Sc", "2a", 0, 0, 0], ["Ta", "4i", 0.3325, 0, 0.6742], ["S", "4i", 0.0346, 0, 0.3152], ["S", "4i", 0.3059, 0, 0.3642], ["S", "4i", 0.3552, 0, 0.9635]], "relaxed_in": "r²SCAN+rVV10", "starting_structure": "a calculated one from the Alexandria database"}, "ground_state": {"method": "r²SCAN+rVV10", "program": "our DFT code", "energy_above_hull_meV_per_atom": 23, "magnetic_order": "none"}, "run_times": {"this_property": ["Our DFT code, r²SCAN+rVV10 single point with Bader charges (9 atoms, 480 k-points): 13 s on 16 vCPUs (AMD EPYC)."]}}